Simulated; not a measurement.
{"formula": "HgCd2O3", "space_group": "R-3m", "property": "point defect", "of": {"defect": "Tb on Hg's site"}, "method": {"name": "r²SCAN supercell at one k-point, searched from several starting structures in PBEsol, corrected for its size, and set against HSE06's band edges, with the 4f electrons of Tb held in the core, as many as Tb³⁺ has", "program": "VASP 6.6.1, with our DFT code for the band edges and the permittivity, and pydefect 0.10.1 for the correction", "known_error": "This sort of defect wasn't checked systematically, but donors' levels deeper than 0.1 eV were 0.4 eV from measured ones on average, and anion vacancies' 0.6 eV; any level at which the 4f shell of Tb gains or loses an electron is missing, and so is any charge that needs one; formation energies were 0.5 eV off for Schottky and Frenkel pairs, nearly all in halides, and a like calculation of neutral oxygen vacancies was 0.8 eV off."}, "notes": ["Charges from +1 to −1 were calculated, in a supercell of 54 atoms whose images lie 10.3 Å apart. There, at one mean-value k-point, away from Γ, VASP relaxed eight defect structures with PBEsol, and then, with r²SCAN, the best at each charge that the defect held. A relaxation stops, often at its first step in the second functional, once it is predicted to gain under 4 meV more in the first or 8 meV in the second, and that gain is counted. One that runs out of steps may have up to 50 meV left. The size correction (after Kumagai and Oba) uses a static permittivity of 11.8 to 12.6 by axis.", "Only the nearest neighbours are listed, so longer bonds may be left out.", "The remaining notes are on the crystal's structure and ground state.", "The gap of an oxide of Zn, Cd, In or tetravalent Sn in r²SCAN is often half the real one."], "caution": "Some of these results are doubtful; see the notes after them.", "structure": {"cell": {"a": 3.42, "c": 26.827}, "sites": [["Hg", "3a", 0, 0, 0], ["Cd", "6c", 0, 0, 0.2161], ["O", "3b", 0, 0, 0.5], ["O", "6c", 0, 0, 0.0736]], "relaxed_in": "r²SCAN", "starting_structure": "a calculated one from the Alexandria database"}, "values": {"host_band_gap_eV": 1.31, "stable_charges": [1, 0], "further_charges_may_be_stable": true, "transition_levels": [{"charges": "+1/0", "above_valence_band_eV": 1.3, "below_conduction_band_eV": 0.02, "kind": "shallow donor"}], "formation_energy_with_fermi_level_at_valence_band_top_eV": {"+1": 2.98, "0": 4.28}, "formation_energy_with_fermi_level_in_mid_gap_eV": 3.64, "growth_for_these_energies": {"chemical_potentials_from_elements_at_0_K_eV": {"Tb": -8.39, "Hg": 0.0}, "in_equilibrium_with": ["the phases into which the crystal would decompose, in its place", "elemental Hg", "solid CdO from the Materials Project", "solid HgCdO₂ from the Materials Project", "solid Tb₂HgO₄ (structure by analogy)"]}}, "ground_state": {"method": "r²SCAN", "program": "our DFT code", "energy_above_hull_meV_per_atom": 7, "magnetic_order": "none"}, "notes_on_the_results": {"notes": ["Aligned by the mean electrostatic potential, HSE06's valence-band top lies 0.66 eV below r²SCAN's, and its conduction-band bottom 0.26 eV above r²SCAN's, whose gap is 0.39 eV with the supercell's settings. These values leave out spin–orbit coupling, which widens the ground state's gap by 0.03 eV. Unless it is said below, a deep level stays put while those edges move, so its depth changes by that edge's shift.", "The level (+1/0) is shallow: no deeper state of its electron was found by a search that began in PBEsol, and a hydrogen-like model with a calculated band mass of 0.2 free-electron masses binds it by roughly 0.019 eV.", "At a charge of +1, it has 2 O at 2.03 Å, where Hg had 2 O at 1.98 Å, and lies 1.0 Å off the site.", "By these energies the crystal can't form from O₂ at 1000 K and 1 bar (−1.10 eV for O), so, of the growths that its competing phases allow, the one that needs the least of that gas is taken, whether or not it is the best. The competing phases have Tb only as trivalent, so a real phase with another valence could raise the defect's least cost. These energies put the crystal 7 meV per atom above its competing phases of other formulas, which is within the functional's error, so it is taken as level with them, which narrows the chemical potentials' range or fixes them.", "The 4f electrons of Tb are held in the core, so any band edge, level or trapping that they would bring is left out. At a charge of −1 the extra electrons spread widely from each of the search's usual starting structures that settled in PBEsol, whose conduction band lies too low. So two distorted starting structures were relaxed again at a k-point where that band lies 0.92 eV higher. None gave a settled structure with those electrons localised in the gap. A DX centre isn't ruled out."]}, "run_times": {"this_property": ["Our DFT code, r²SCAN single point (6 atoms, 98 k-points): 15 s on 4 vCPUs (Intel Xeon).", "Our DFT code, HSE06 single point with band energies, 2 runs (6 atoms, 169 k-points): 24 s (bands at 1 k-point) and 40 s (bands at 3 k-points) on 16 vCPUs (AMD EPYC).", "Our DFT code, r²SCAN single point with band energies (6 atoms, 432 k-points, bands at 4 k-points): 6 s on 4 vCPUs (AMD EPYC).", "Our DFT code, r²SCAN DFPT Γ-point phonons, permittivity and Born charges with their ground state (6 atoms, 512 k-points, 1,352-point k-mesh for the density and further k-points of its own for the field's response): 15 min on 4 vCPUs (Intel Xeon Platinum 8488C).", "pydefect, finite-size charge corrections, 6 runs: 2 s each on 4 vCPUs, summing to 12 s.", "Its runs, timed or not, include those on the perfect crystal, and any on an element, but not those behind its hull of competing phases."]}}